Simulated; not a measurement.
{"formula": "SrRuRhB2", "space_group": "I-4m2", "property": "Bader charges", "method": {"name": "r²SCAN, with Bader's analysis of the density", "program": "our DFT code", "known_error": "In our tests on over 100 crystals, our DFT code's and VASP's mean charges of an element differed by 0.01 e in the median, and by about 0.3 e at most, in perchlorates, where our DFT code's match a calculation with all the electrons."}, "notes": ["A Bader charge is not an oxidation state: in a salt it's usually smaller, and in an alloy it also counts how the atoms share the space.", "Our own script averages the atoms' charges, and gives any maximum of the density on a bond between two like atoms of a non-metal or metalloid to those atoms.", "Electrons between the atoms, as in an electride, count as an atom's unless the density has a maximum there."], "values": {"mean_charges_e": {"Sr": 1.43, "Ru": -0.39, "Rh": -0.54, "B": -0.25}, "mean_basin_volumes_Å3": {"Sr": 19.3, "Ru": 19.2, "Rh": 19.0, "B": 12.5}}, "structure": {"cell": {"a": 3.974, "c": 10.457}, "sites": [["Sr", "2a", 0, 0, 0], ["Ru", "2c", 0, 0.5, 0.25], ["Rh", "2d", 0, 0.5, 0.75], ["B", "4e", 0, 0, 0.3119]], "relaxed_in": "r²SCAN", "starting_structure": "a calculated one from the Alexandria database"}, "ground_state": {"method": "r²SCAN", "program": "our DFT code", "energy_above_hull_meV_per_atom": 4, "magnetic_order": "none"}, "run_times": {"this_property": ["Our DFT code, r²SCAN single point with Bader charges (5 atoms, 1,125 k-points): 14 s on 4 vCPUs (AMD EPYC)."]}}